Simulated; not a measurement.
{"formula": "PbHg4F10", "space_group": "I4/m", "property": "band gap", "method": {"name": "HSE06, without phonons or spin–orbit coupling, but for the values that name the coupling", "program": "dft", "known_error": "In our tests on 150 semiconductors to which it gave 1 to 4 eV, HSE06 missed the measured gap by 0.3 eV on average, and was up to about 1 eV too narrow in ionic ones."}, "notes": ["HSE06's band edges were sought on its k-mesh, at points where the ground state's bands lie at or near their edges, and where its own levels pointed to a narrower gap. So a place that symmetry doesn't fix is usually taken from those bands, and is only rough.", "The change that spin–orbit coupling makes to the gap is from HSE06 made self-consistent with it.", "In our tests on five halides of Tl or Pb, HSE06's gap with the coupling was 0.4 to 1.0 eV narrower than the measured one.", "Coordinates of k are in the reciprocal axes of the conventional cell."], "values": {"band_gap_eV": 2.91, "gap_type": "indirect", "valence_top_at": "zone-boundary point k = (0.5, 0.5, 0.5)", "conduction_bottom_at": "Γ", "least_direct_gap_eV": 3.66, "least_direct_gap_at": "near k = (0.33, 0.33, 0)", "band_gap_with_spin_orbit_eV": 2.89, "least_direct_gap_with_spin_orbit_eV": 3.63}, "structure": {"cell": {"a": 8.876, "c": 5.615}, "sites": [["Pb", "2a", 0, 0, 0], ["Hg", "8h", 0.1974, 0.401, 0], ["F", "4d", 0, 0.5, 0.25], ["F", "16i", 0.1017, 0.2058, 0.2561]], "relaxed_in": "r²SCAN", "starting_structure": "a guess, made by putting other elements into another crystal's structure, and relaxing or resizing it with learned potentials"}, "ground_state": {"method": "r²SCAN", "program": "dft", "energy_above_hull_meV_per_atom": 0, "band_gap_eV": 2.01, "band_gap_with_spin_orbit_eV": 2.0, "magnetic_order": "none"}, "run_times": {"this_property": ["HSE06 single point with band energies, 2 runs (15 atoms): 10 s (3×3×3 k-mesh, bands at 1 k-point) and 18 s (45 k-points, bands at 5 k-points) on 16 vCPUs (Intel Xeon).", "HSE06+SOC single point with band energies (15 atoms, 3×3×3 k-mesh, bands at 1 k-point): 60 s on 32 vCPUs (Intel Xeon).", "Together these used 39 vCPU-minutes."]}}